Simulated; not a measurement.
{"formula": "AgIn3Te4", "space_group": "P-4m2", "property": "relaxed structure and formation energy", "method": {"name": "r²SCAN+rVV10", "program": "dft"}, "notes": ["A learned potential took the relaxation's first steps, and DFT finished it. No distortion of lower symmetry was looked for, except any that an order of spins or orbitals brings, so the crystal may be unstable against one.", "The hull is built from a list of measured and predicted phases of these elements, in the same method. Most of those were relaxed by a learned potential and then loosely by DFT, which in a few left the potential's cell as it was.", "In our tests the cohesive energies of 22 transition metals missed by 0.4 eV per atom on average, and a compound carries its elements' errors in proportion.", "A label such as In1 counts that element's sites, in the structure's order.", "The formation energy is relative to fcc Ag, fcc In and trigonal Te.", "Our list of phases has no other structure of this formula, so none was compared.", "r²SCAN+rVV10 puts Cu's and Ag's filled d levels too high, so such a compound's gap is typically 0.6 to 1.1 eV too narrow, and can close.", "With spin–orbit coupling a gap in r²SCAN+rVV10 is usually too narrow, so it needn't be nearer the real one than the gap without."], "caution": "Some of these results are doubtful; see the notes after them.", "values": {"formation_energy_eV_per_atom": -0.248, "energy_above_hull_meV_per_atom": 134, "cohesive_energy_eV_per_atom": 2.89, "band_gap_eV": 0.14, "gap_is_direct": false, "least_direct_gap_eV": 0.49, "density_g_per_cm3": 5.36, "volume_Å3_per_atom": 37.27, "magnetic_order": "none", "formation_energy_with_spin_orbit_eV_per_atom": -0.242, "band_gap_with_spin_orbit_eV": 0.0, "states_at_fermi_level_with_spin_orbit_per_eV_per_atom": 0.014, "dimensions_of_bonding": 3, "is_polar": false, "nearest_neighbours_Å": {"Ag–Te": 2.76, "In–Te": 2.81}, "neighbours": {"Ag": "4 Te at 2.76 Å [AgTe₄ tetrahedron]", "In1": "4 Te at 3.30 Å [InTe₄, with angles of 85 and 123°]", "In2": "4 Te at 2.81 Å [InTe₄ tetrahedron, angles 105 to 112°]", "Te1": "2 Ag at 2.76 Å and 2 In at 2.81 Å", "Te2": "4 In (2 at 2.81 and 2 at 3.30 Å, the nearest two 105° apart)"}, "lowest_mixture_of_other_formulas": [{"formula": "InTe", "space_group": "R3m", "share_of_atoms": 0.5, "formation_energy_eV_per_atom": -0.439, "structure_is_by_analogy": true}, {"formula": "AgInTe2", "space_group": "I-42d", "share_of_atoms": 0.5, "formation_energy_eV_per_atom": -0.325, "structure_is_from": "the Materials Project"}], "energy_above_that_mixture_meV_per_atom": 134}, "structure": {"cell": {"a": 4.473, "c": 14.906}, "sites": [["Ag", "1a", 0, 0, 0], ["In", "1d", 0, 0, 0.5], ["In", "2f", 0.5, 0.5, 0.2228], ["Te", "2g", 0, 0.5, 0.1083], ["Te", "2g", 0, 0.5, 0.6628]], "relaxed_in": "r²SCAN+rVV10", "before_relaxation": {"source": "a calculated one from the Alexandria database", "space_group": "P-4m2", "cell": {"a": 4.578, "c": 14.902}, "sites": [["Ag", "1a", 0, 0, 0], ["In", "1d", 0, 0, 0.5], ["In", "2f", 0.5, 0.5, 0.2226], ["Te", "2g", 0, 0.5, 0.1074], ["Te", "2g", 0, 0.5, 0.6628]]}}, "notes_on_the_results": {"notes": ["The values with spin–orbit coupling rest on a further run, with no atom moved. All the others leave it out. The states at the Fermi level that it has with the coupling are averaged over about 0.1 eV, and the mesh of k-points doesn't resolve so few.", "With a gap as narrow as this crystal's, r²SCAN+rVV10 can put the wrong valley lowest, as it does in Ge.", "Through its 4 Te, Ag shares corners with 4 Ag (Ag–Te–Ag 108°) and 8 In. Through its 4 Te, In1 shares corners with 12 In (In–Te–In 85 to 116°). Through its 4 Te, In2 shares corners with 4 Ag and 8 In (In–Te–In 105 to 116°).", "No moments survive from a start with parallel spins.", "The band gap is indirect, from Z to X. The least direct gap lies at X.", "With spin–orbit coupling any gap is at most 0.02 eV."], "on_the_method": {"known_error": "On compounds with a large volume per atom in our tests, it missed measured formation enthalpies by 0.06 eV per atom and volumes by 1.7% on average. Its competing phases and elements may have used any of our builds. Put on one zero, their energies agreed within 0.13 meV per atom in nine of ten, but about one magnetic run in fifty ended in another state."}}, "run_times": {"relaxation_and_ground_state": ["The learned potential PET-MAD, first guess at the structure, which DFT may not use (8 atoms): 12 s on 4 vCPUs (AMD EPYC).", "r²SCAN+rVV10 single point, 5 runs (8 atoms): from 9 s (36 k-points, light settings) to 17 s (144 k-points) on 4 vCPUs (AMD EPYC), summing to 63 s.", "r²SCAN+rVV10 relaxation (8 atoms, 64 k-points, 6 steps): 28 s on 4 vCPUs (AMD EPYC).", "r²SCAN+rVV10 relaxation (8 atoms, 144 k-points, 5 steps): 16 s on 16 vCPUs (AMD EPYC).", "r²SCAN+rVV10 single point with band energies (8 atoms, 100 k-points, bands at 66 k-points): 10 s on 16 vCPUs (AMD EPYC).", "r²SCAN+rVV10 single point with band energies, 2 runs (8 atoms, 100 k-points): 14 s (bands at 9 k-points) and 22 s (bands at 26 k-points) on 4 vCPUs (AMD EPYC).", "r²SCAN+rVV10+SOC single point with band energies (8 atoms, 36 k-points, bands at 10 k-points): 11 s on 16 vCPUs (AMD EPYC).", "r²SCAN+rVV10+SOC single point with density of states (8 atoms, 98 k-points, 784-point k-mesh for the density of states): 2.1 min on 16 vCPUs (AMD EPYC).", "Together these used 52 vCPU-minutes."]}}